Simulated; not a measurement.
{"formula": "IrSn2", "space_group": "Fm-3m", "property": "Mössbauer parameters", "of": {"nucleus": "119Sn"}, "method": {"name": "r²SCAN", "program": "dft", "known_error": "In our tests its isomer shifts missed 27 measured ones by 0.12 mm/s on average, and its splittings were typically a quarter off, and too large for tin(II)."}, "notes": ["The parameters are for atoms at rest.", "The isomer shift is against CaSnO₃ or SnO₂, from the density at the nucleus by a straight line that is fitted to measured shifts. How well it ranks similar crystals hasn't been tested.", "The values leave out spin–orbit coupling."], "caution": "The crystal's structure or ground state is in some doubt; see the notes after the results.", "values": {"sites": {"Sn": {"isomer_shift_mm_per_s": 1.73, "quadrupole_splitting_mm_per_s": 0}}}, "structure": {"cell": {"a": 6.367}, "sites": [["Ir", "4a", 0, 0, 0], ["Sn", "8c", 0.25, 0.25, 0.25]], "relaxed_in": "r²SCAN", "starting_structure": "a measured one from the Crystallography Open Database"}, "ground_state": {"method": "r²SCAN", "program": "dft", "energy_above_hull_meV_per_atom": 0, "magnetic_order": "none"}, "notes_on_the_results": {"notes": ["By Löwdin's projections, Sn's valence shell holds 1.39 s and 2.53 p electrons. These counts move charge from anions to cations, so they compare only between sites with like neighbours, and to about 0.03 electron. In a few test crystals an s electron was worth about +3.6 mm/s of shift, and a p electron −0.4.", "The remaining notes are on the crystal's structure and ground state.", "Learned potentials relaxed some other structures of this formula and put them higher, and DFT didn't calculate them, so one may still be lower."]}, "run_times": {"this_property": ["r²SCAN single point with electric field gradients, 2 runs (3 atoms): 4 s (18×18×18 k-mesh) and 8 s (25×25×25 k-mesh) on 4 vCPUs (AMD EPYC).", "r²SCAN single point (3 atoms, 15×15×15 k-mesh): 5 s on 4 vCPUs (AMD EPYC).", "Together these used 68 vCPU-seconds."]}}